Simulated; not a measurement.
{"formula": "K2IBr", "space_group": "R-3m", "property": "band gap", "method": {"name": "HSE06, without phonons or spin–orbit coupling, but for the values that name the coupling", "program": "dft"}, "notes": ["The change that spin–orbit coupling makes to the gap is from HSE06 made self-consistent with it."], "structure": {"cell": {"a": 4.785, "c": 23.492}, "sites": [["K", "6c", 0, 0, 0.2439], ["I", "3a", 0, 0, 0], ["Br", "3b", 0, 0, 0.5]], "relaxed_in": "r²SCAN+rVV10", "starting_structure": "a calculated one from the Alexandria database"}, "values": {"band_gap_eV": 4.92, "gap_type": "direct", "valence_top_at": "Γ", "conduction_bottom_at": "Γ", "least_direct_gap_eV": 4.92, "band_gap_with_spin_orbit_eV": 4.59, "least_direct_gap_with_spin_orbit_eV": 4.59}, "ground_state": {"method": "r²SCAN+rVV10", "program": "dft", "energy_above_hull_meV_per_atom": 6, "band_gap_eV": 4.41, "band_gap_with_spin_orbit_eV": 4.11, "magnetic_order": "none"}, "notes_on_the_results": {"on_the_method": {"known_error": "In our tests on ten ionic halides to which it gave 4 to 6 eV, HSE06 was 1.1 to 2.6 eV narrower than the measured band gap."}}, "run_times": {"this_property": ["HSE06 single point, 2 runs (4 atoms): 4 s (36 k-points) and 8 s (32 k-points) on 16 vCPUs (Intel Xeon).", "HSE06+SOC single point (4 atoms, 36 k-points): 35 s on 16 vCPUs (Intel Xeon).", "Together these used 13 vCPU-minutes."]}}